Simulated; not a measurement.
{"formula": "CoCr2Se3S", "space_group": "Cm", "property": "lattice thermal conductivity", "of": {"temperature_K": 300}, "method": {"name": "the phonons' Boltzmann equation with three-phonon, four-phonon and isotope scattering but none by spins, and wave-like tunnelling between branches, on forces from r²SCAN", "program": "The DFT code, phono3py 4.13 and FourPhonon 1.3, with our own scripts for the force constants", "known_error": "In our test of r²SCAN near 300 K on 44 crystals that are bonded in three dimensions, it lay typically 13% above single crystals' measured values and 50% above polycrystals', and one in ten was off by a factor of 2. None of those was a metal or a magnet, or held hydrogen."}, "notes": ["Se and S are ordered here on sites with like surroundings, over which a real sample may mix them at random. The conductivity is the ordered model's. Scattering by disorder is left out, so the disordered alloy's may be several times lower, above all where it mixes unlike masses.", "The conductivity is a mean over directions, for the perfect lattice as it is at 0 K, whether or not that survives to this temperature.", "The force constants were fitted to the forces in 100 randomly displaced supercells, with Born charges found by perturbation theory with PBEsol+U, on the crystal as relaxed in that, with a U of 3.32 eV on Co and 2.8 eV on Cr.", "The forces are those of the antiferromagnetic state that was calculated, at 0 K. Heat that the spins carry is left out, and so is their scattering of phonons. That scattering would lower the lattice's part, above all where the spins are disordered. In our test at 300 K, MnF₂, MnO and MnTe, and NiO and Fe₂O₃ with a U, came out at 0.7 to 1.4 times their measured conductivities, but Cr₂O₃ at 3.4 times.", "The strongest bonds set the cubic forces' share, which says little of a loosely held atom.", "The carriers' medians are weighted by the heat that each mode carries, and that of the free path needn't be the product of the other two. These medians follow whichever modes still carry the heat, so more scattering can raise them.", "Branches are counted from the lowest at each wavevector.", "The phonons' mesh has 1,530 wavevectors, and a listed mode's share of the heat is that of all its equivalent wavevectors together. The modes nearest Γ also stand for the longer waves that the mesh misses, so their shares, and those of the lowest frequencies, depend on the mesh.", "Tunnelling between branches is in the conductivity, and is left out of the shares of the heat and of the medians.", "An element's sites are numbered in the order in which the structure lists them.", "The heat capacity and the diffusivity too are the vibrations' alone.", "Wavevectors q are in the reciprocal axes of the conventional cell.", "The remaining notes are on the crystal's structure and ground state.", "r²SCAN's large moments can open a gap in a chalcogenide or pnictide of Fe, Co or Ni that is really a metal, as FeSe is, though a real gap may also be over twice as wide.", "r²SCAN can choose the wrong magnetic order, or give one to a crystal that really has none."], "structure": {"cell": {"a": 13.128, "b": 3.608, "c": 6.187, "beta": 118.71}, "sites": [["Co", "2a", 0, 0, 0], ["Cr", "2a", 0.2511, 0, 0.2605], ["Cr", "2a", 0.7366, 0, 0.6968], ["Se", "2a", 0.361, 0, 0.0139], ["Se", "2a", 0.6276, 0, 0.9507], ["Se", "2a", 0.8776, 0, 0.5347], ["S", "2a", 0.1249, 0, 0.4349]], "relaxed_in": "r²SCAN", "starting_structure": "a calculated one from the Materials Project"}, "values": {"conductivity_W_per_m_K": 3.7, "conductivity_by_axis_W_per_m_K": {"a": 2.6, "b": 4.6, "c": 3.8}, "principal_conductivities_W_per_m_K": [2.5, 4.0, 4.6], "isotopically_pure_conductivity_W_per_m_K": 3.7, "conductivity_in_100_nm_grains_W_per_m_K": 2.7, "conductivity_by_axis_within_one_100_nm_grain_W_per_m_K": {"a": 1.9, "b": 3.5, "c": 2.7}, "frequency_below_which_heat_is_carried_in_100_nm_grains_cm-1": {"50%": 71, "90%": 144}, "percent_of_heat_by_the_lowest_three_branches_in_100_nm_grains": 75, "lattice_thermal_diffusivity_mm2_per_s": 1.8, "isochoric_heat_capacity_MJ_per_m3_K": 2.09, "heat_carriers": {"median_free_path_nm": 24, "median_speed_km_per_s": 2.7, "median_lifetime_ps": 8.4, "percent_of_heat_capacity_that_carries_half_the_heat": 1.2}, "frequency_below_which_heat_is_carried_cm-1": {"50%": 61, "90%": 131}, "percent_of_heat_by_frequency_cm-1": {"0 to 40": 27, "40 to 60": 22, "60 to 80": 20, "80 to 100": 12, "100 to 120": 6, "120 to 140": 5, "140 to 160": 2, "160 to 180": 2, "over 180": 4}, "percent_of_heat_by_branch": {"1": 21, "2": 31, "3": 29, "4": 3, "5": 3, "6": 3, "7 to 21": 10}, "modes_that_carry_the_most_heat": [{"branch": 3, "at": "q = (1/45, 1/17, −1/9)", "equivalent_wavevectors": 4, "frequency_cm-1": 44, "speed_km_per_s": 5.0, "lifetime_ps": 25, "percent_of_heat": 2.4}, {"branch": 3, "at": "q = (1/5, 0, 0)", "equivalent_wavevectors": 2, "frequency_cm-1": 26, "speed_km_per_s": 4.5, "lifetime_ps": 55, "percent_of_heat": 2.3}, {"branch": 3, "at": "q = (0, 1/17, 0)", "equivalent_wavevectors": 2, "frequency_cm-1": 28, "speed_km_per_s": 5.0, "lifetime_ps": 46, "percent_of_heat": 2.3}, {"branch": 1, "at": "q = (1/5, 1/17, 0)", "equivalent_wavevectors": 4, "frequency_cm-1": 21, "speed_km_per_s": 2.7, "lifetime_ps": 71, "percent_of_heat": 1.8}, {"branch": 3, "at": "q = (1/45, 0, −1/9)", "equivalent_wavevectors": 2, "frequency_cm-1": 31, "speed_km_per_s": 4.7, "lifetime_ps": 36, "percent_of_heat": 1.8}, {"branch": 3, "at": "q = (2/9, 0, −1/9)", "equivalent_wavevectors": 2, "frequency_cm-1": 32, "speed_km_per_s": 4.6, "lifetime_ps": 26, "percent_of_heat": 1.3}, {"branch": 2, "at": "q = (2/9, 1/17, −1/9)", "equivalent_wavevectors": 4, "frequency_cm-1": 27, "speed_km_per_s": 3.1, "lifetime_ps": 34, "percent_of_heat": 1.2}, {"branch": 3, "at": "q = (2/9, 1/17, −1/9)", "equivalent_wavevectors": 4, "frequency_cm-1": 39, "speed_km_per_s": 4.5, "lifetime_ps": 13, "percent_of_heat": 1.0}], "heat_capacity_weighted_anharmonic_linewidth_percent_of_frequency": 1.5, "cubic_forces_at_classical_thermal_displacements_percent_of_harmonic": 17, "four_phonon_percent_of_heat_carrying_phonons_scattering": 9, "tunnelling_percent_of_conductivity": 3}, "ground_state": {"method": "r²SCAN", "program": "dft", "energy_above_hull_meV_per_atom": 43, "magnetic_order": "antiferromagnetic"}, "notes_on_the_results": {"notes": ["The direction of the lowest principal value lies 8° from a.", "The conductivity would be 11% higher without four-phonon scattering, and unchanged in the relaxation-time approximation.", "Our own correction for the longest sound waves, which phono3py's mesh samples poorly, gives 10% of the conductivity.", "The grains' walls are taken to scatter every phonon. The conductivity in grains includes 0.13 W/(m K) of tunnelling, which was calculated again with the walls' scattering added to the modes' widths. The values by axis within one grain include tunnelling.", "Tunnelling isn't calculated again for the mean values without four-phonon scattering and with one isotope of each element, but is held at 0.13 W/(m K).", "By the fitted force constants, the lowest optical mode at Γ is 107 cm⁻¹, moving the atoms mostly along b, with 74% of its kinetic energy on Co, 15% on Se (14% on Se3) and 10% on Cr; and the lowest mode of the waves that double the cell, at the zone-boundary point q = (1, 0, 0), is 57 cm⁻¹, moving the atoms mostly along b, with 57% of its kinetic energy on Se (23% on Se3 and 17% on Se2) and 35% on Cr (17% on Cr1 and 17% on Cr2). A mode can be low because its atoms are heavy, so these shares needn't show which atom is held most loosely.", "A separate calculation of its harmonic spectrum, by frozen waves, found no imaginary mode at its own wavevectors."]}, "run_times": {"this_property": ["Drawing of randomly displaced supercells: 1 s on 4 vCPUs (AMD EPYC).", "r²SCAN single point, 104 runs (spin-polarised): from 33 s (42 atoms, 18 k-points) to 8.3 min (70 atoms, 24 k-points) on 16 vCPUs, summing to 4.0 h.", "PBEsol+U single point, 12 runs (14 atoms, spin-polarised): from 13 s (20 k-points, light settings) to 53 s (40 k-points) on 4 vCPUs (Intel Xeon), summing to 6.2 min.", "PBEsol+U single point (14 atoms, 160 k-points, spin-polarised): 12 s on 16 vCPUs (AMD EPYC).", "PBEsol+U search for the lowest filling of the orbitals, 2 runs (14 atoms, 15 k-points, spin-polarised, light settings): 31 to 87 s each on 4 vCPUs (Intel Xeon).", "PBEsol+U relaxation (14 atoms, 80 k-points, spin-polarised, 5 steps): 14 s on 16 vCPUs (AMD EPYC).", "PBEsol+U single point with band energies, 3 runs (14 atoms, 160 k-points, spin-polarised): from 24 s (bands at 15 k-points) to 36 s (bands at 38 k-points) on 16 vCPUs, summing to 92 s.", "PBEsol+U DFPT permittivity and Born charges with their ground state (14 atoms, 160 k-points, 640-point k-mesh for the density and further k-points of its own for the field's response, spin-polarised): 9.9 min on 32 vCPUs (Intel Xeon).", "phono3py and FourPhonon, phonon Boltzmann transport with three-phonon scattering and randomly sampled four-phonon processes, after a fit of force constants to given forces (7 atoms, 1,530 three-phonon q-points): 6.3 min on 16 vCPUs (Intel Xeon).", "Together these used 71 vCPU-hours."]}}